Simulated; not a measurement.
{"formula": "Sr2YWO6", "space_group": "C2/m", "property": "magnetic ground state among collinear orders", "method": {"name": "r²SCAN+U (U = 3 eV on W)", "program": "dft", "known_error": "On oxides and halides with a U in our tests, it told rightly whether a magnet has a net moment or is an antiferromagnet in 158 of 184, missed measured ordered moments by 0.3 μB on average, and gave an order to 10 of 11 that really have none. Its competing phases and elements may have used one too. Put on one zero, their energies agreed within 0.13 meV per atom in nine of ten, but about one magnetic run in fifty ended in another state."}, "notes": ["The moments are spins alone, and a site's is that within a sphere whose radius is about 0.4 of its atom's shortest bond. That holds only a third to three quarters of a 4d or 5d ion's spin.", "The values with spin–orbit coupling rest on a further run, with no atom moved and the spins started along c. All the others leave it out.", "The gap in r²SCAN+U may be too narrow, but a U on Mo or W can also open a gap in a crystal that is really a metal.", "The magnetic orders were compared without spin–orbit coupling, which is strong on W, and can change which is lowest.", "A U can give moments to a compound with one d electron that really has none, as it does the metal SrVO₃, and VO₂, whose ions really pair."], "caution": "Some of these results are doubtful; see the notes after them.", "structure": {"cell": {"a": 9.971, "b": 5.873, "c": 5.891, "beta": 125.62}, "sites": [["Sr", "4i", 0.2477, 0, 0.7315], ["Y", "2a", 0, 0, 0], ["W", "2d", 0, 0.5, 0.5], ["O", "4i", 0.2721, 0, 0.1854], ["O", "8j", 0.0491, 0.2604, 0.3126]], "relaxed_in": "r²SCAN+U (U = 3 eV on W)", "starting_structure": "a calculated one from the Alexandria database"}, "values": {"magnetic_order": "antiferromagnetic", "kind_of_order_is_decided_in_this_method": true, "net_moment_μB_per_formula_unit": 0.0, "site_moments_μB": {"W": [0.42, -0.42]}, "with_spin_orbit": {"sizes_of_spin_moments_μB": {"W": 0.41}}, "without_it_on_the_same_k_points": {"sizes_of_spin_moments_μB": {"W": 0.42}}, "list_of_orders": [{"order": "the ground state's order (spins opposed in half of the W–W pairs at 5.79 Å, half at 5.83 Å, all at 5.87 Å and all at 5.89 Å)", "energy_meV_per_magnetic_atom": -14.8}, {"order": "spins opposed in half of the W–W pairs at 5.79 Å, half at 5.83 Å, all at 5.87 Å and none at 5.89 Å", "energy_meV_per_magnetic_atom": -9.9}, {"order": "spins opposed in none of the W–W pairs at 5.79 Å, all at 5.83 Å, none at 5.87 Å and all at 5.89 Å", "energy_meV_per_magnetic_atom": -5.9}, {"order": "spins opposed in all of the W–W pairs at 5.79 Å, none at 5.83 Å, none at 5.87 Å and all at 5.89 Å", "energy_meV_per_magnetic_atom": -5.4}, {"order": "parallel spins", "energy_meV_per_magnetic_atom": 0}]}, "ground_state": {"method": "r²SCAN+U", "program": "dft", "energy_above_hull_meV_per_atom": 17}, "notes_on_the_results": {"notes": ["By their coarse meshes of k-points, the list's energies can be several meV off.", "The lowest calculated mixture of competing phases rests on the fitted energy of W, with which that metal's compounds are usually off by 0.1 eV for each of its atoms, and seldom by over 0.3. Alloys and other metal-rich compounds of W are left out in r²SCAN+U, and one of them might lower the mixture.", "Spins are opposed in half of the W–W pairs at 5.79 Å and in half at 5.83 Å. The spins form alternating (1 1 −1) layers, 4.2 Å apart.", "This is the lowest state found from seven collinear starts. The list's distances and energies, per W, are from rougher runs with fewer k-points, on the structure relaxed from parallel spins. With the full k-points, and relaxed only where that promised a gain, this state lies 14.9 meV per W below parallel spins. Relaxing this order promised next to no gain, so its structure is the one to which the parallel start relaxed. The list leaves out further states, from +0.8 up.", "The electrons with a U may settle in several states, and this is the lowest that a search found in this cell."]}}